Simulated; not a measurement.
{"formula": "Ba2Au5Ge2", "space_group": "P4/mmm", "property": "relaxed structure and formation energy", "method": {"name": "r²SCAN", "program": "our DFT code", "known_error": "On alloys and other crystals with few anions or none in our tests, it missed measured formation enthalpies by 0.05 eV per atom and volumes by 1.5% on average. Its competing phases and elements may have used any of our builds. Put on one zero, their energies agreed within 0.13 meV per atom in nine of ten, but about one magnetic run in fifty ended in another state."}, "notes": ["A learned potential took the relaxation's first steps, and DFT finished it. No distortion of lower symmetry was looked for, except any that an order of spins or orbitals brings, so the crystal may be unstable against one.", "The values with spin–orbit coupling rest on a further run, with no atom moved. All the others leave it out. In our tests on six compounds, our DFT code and VASP differed by 0.01 eV per atom on average in the coupling's effect on the formation energy.", "The hull is built from a list of measured and predicted phases of these elements, in the same method. Most of those were relaxed by a learned potential and then loosely by DFT, which in a few left the potential's cell as it was.", "In our tests the cohesive energies of 22 transition metals missed by 0.4 eV per atom on average, and a compound carries its elements' errors in proportion.", "The states at the Fermi level are averaged over about 0.1 eV.", "A label such as Ba1 counts that element's sites, in the structure's order.", "The formation energy is relative to bcc Ba, fcc Au and diamond Ge.", "Our list of phases has no other structure of this formula, so none was compared."], "structure": {"cell": {"a": 4.978, "c": 9.941}, "sites": [["Ba", "1a", 0, 0, 0], ["Ba", "1b", 0, 0, 0.5], ["Au", "1c", 0.5, 0.5, 0], ["Au", "4i", 0, 0.5, 0.2711], ["Ge", "2h", 0.5, 0.5, 0.2526]], "relaxed_in": "r²SCAN", "before_relaxation": {"source": "a calculated one from the Alexandria database", "space_group": "P4/mmm", "cell": {"a": 5.13, "c": 9.504}, "sites": [["Ba", "1a", 0, 0, 0], ["Ba", "1b", 0, 0, 0.5], ["Au", "1c", 0.5, 0.5, 0], ["Au", "4i", 0, 0.5, 0.2608], ["Ge", "2h", 0.5, 0.5, 0.2727]]}}, "values": {"formation_energy_eV_per_atom": -0.506, "energy_above_hull_meV_per_atom": 105, "cohesive_energy_eV_per_atom": 3.72, "band_gap_eV": 0.0, "states_at_fermi_level_per_eV_per_atom": 0.34, "unenhanced_sommerfeld_coefficient_mJ_per_K2_per_mol_of_atoms": 0.81, "density_g_per_cm3": 9.47, "volume_Å3_per_atom": 27.37, "magnetic_order": "none", "formation_energy_with_spin_orbit_eV_per_atom": -0.494, "band_gap_with_spin_orbit_eV": 0.0, "states_at_fermi_level_with_spin_orbit_per_eV_per_atom": 0.37, "dimensions_of_bonding": 3, "is_polar": false, "nearest_neighbours_Å": {"Au–Ge": 2.5, "Ba–Au": 3.37}, "neighbours": {"Ba1": "12 Au (4 at 3.52 and 8 at 3.67 Å) [cuboctahedron]", "Ba2": "8 Au at 3.37 Å [distorted cube]", "Au1": "2 Ge at 2.51 Å (180° apart) and 4 Ba at 3.52 Å", "Au2": "2 Ge at 2.50 Å (172° apart), 4 Ba (2 at 3.37 and 2 at 3.67 Å) and 6 Au (4 at 3.52 and 2 at 3.67 Å)", "Ge": "5 Au (4 at 2.50 and 1 at 2.51 Å) [square pyramid]"}, "lowest_mixture_of_other_formulas": [{"formula": "BaAu3Ge", "space_group": "P4/nmm", "share_of_atoms": 0.833, "formation_energy_eV_per_atom": -0.582, "structure_is_by_analogy": true}, {"formula": "Ba2AuGe3", "space_group": "Fmmm", "share_of_atoms": 0.111, "formation_energy_eV_per_atom": -0.731, "structure_is_from": "OQMD"}, {"formula": "BaAu2", "space_group": "P6/mmm", "share_of_atoms": 0.056, "formation_energy_eV_per_atom": -0.816, "structure_is_from": "the Materials Project"}], "energy_above_that_mixture_meV_per_atom": 105}, "notes_on_the_results": {"notes": ["No lower state came from starting with parallel spins."]}, "run_times": {"relaxation_and_ground_state": ["The learned potential PET-MAD, first guess at the structure, which DFT may not use (9 atoms): 13 s on 4 vCPUs (AMD EPYC).", "Our DFT code, r²SCAN single point, 5 runs (9 atoms): from 9 s (128 k-points, light settings) to 27 s (128 k-points, spin-polarised, light settings) on 4 vCPUs (Intel Xeon), summing to 91 s.", "Our DFT code, r²SCAN relaxation, 2 runs (9 atoms): 13 s (192 k-points, 5 steps) and 14 s (384 k-points, 6 steps) on 16 vCPUs.", "Our DFT code, r²SCAN single point with band energies (9 atoms, 192 k-points, bands at 121 k-points): 21 s on 16 vCPUs (Intel Xeon).", "Our DFT code, r²SCAN single point with density of states (9 atoms, 64 k-points, 512-point k-mesh for the density of states): 23 s on 4 vCPUs (Intel Xeon).", "Our DFT code, r²SCAN+SOC single point with density of states (9 atoms, 64 k-points, 512-point k-mesh for the density of states): 30 s on 16 vCPUs (Intel Xeon).", "Together these used 29 vCPU-minutes."]}}